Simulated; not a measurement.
{"formula": "SnGeTe2", "space_group": "Pnma", "property": "refractive index and optical absorption", "method": {"name": "r²SCAN+rVV10 by independent particles, moved to HSE06's gap, without excitons, local fields, phonons or spin–orbit coupling", "program": "dft", "known_error": "In our tests on 54 crystals with direct gaps over 1.2 eV, it missed the refractive index measured below the gap by 3% on average, while Abbe numbers were about a quarter too high, and absorption near the edge was often only half the measured."}, "notes": ["Local fields would lower the index and the absorption most for light polarised perpendicular to its layers. In our tests on four layered semiconductors, that index less the one within the layers was 0.2 to 0.6 too high, so a large birefringence may be half the real one, and a small one many times too small or of the wrong sign. If p, d or f levels of Te form a band edge, spin–orbit coupling mixes them, which can brighten a weak or forbidden transition, though not one that parity forbids, and can shrink the spread between polarisations.", "Coordinates of k are in the reciprocal axes of the conventional cell."], "caution": "Some of these results are doubtful; see the notes after them.", "structure": {"cell": {"a": 6.444, "b": 4.175, "c": 19.996}, "sites": [["Sn", "4c", 0.156, 0.25, 0.057], ["Ge", "4c", 0.3279, 0.25, 0.8365], ["Te", "4c", 0.1172, 0.25, 0.4266], ["Te", "4c", 0.3943, 0.25, 0.6592]], "relaxed_in": "r²SCAN+rVV10", "starting_structure": "a calculated one from the Alexandria database"}, "values": {"refractive_index_at_long_wavelengths": 3.9, "electronic_permittivity": 15.2, "refractive_index_at_589_nm": 4.94, "refractive_index_at_589_nm_by_polarisation": {"along a": 6.1, "along b": 4.19, "along c": 4.31}, "birefringence_at_long_wavelengths": 0.341, "birefringence_at_589_nm": 1.914, "abbe_number": null, "onset_of_direct_absorption_at_1_per_μm_eV": 0.99, "onset_above_band_gap_eV": 0.39, "onset_of_direct_absorption_at_10_per_μm_eV": 1.67, "direct_absorption_at_589_nm_per_μm": 29, "efficiency_of_an_ideal_solar_cell_0.5_μm_thick_by_direct_absorption_percent": 14.2}, "ground_state": {"method": "r²SCAN+rVV10", "program": "dft", "energy_above_hull_meV_per_atom": 109, "magnetic_order": "none"}, "notes_on_the_results": {"notes": ["Every transition is moved up by 0.23 eV, which makes the least direct gap 0.96 eV, as in HSE06. The band gap in HSE06 is 0.59 eV, and without phonons nothing is absorbed between the two.", "The transition across r²SCAN+rVV10's least direct gap, at a point near k = (0.27, 0, 0.22), is weak: its Kane energy 2|p|²/m is 0.97 eV, as a mean over polarisations (0.08 along a, 0.00 along b and 2.8 along c). The first transition at that point whose mean Kane energy is 1 eV or more lies 0.85 eV higher.", "Some polarisation reaches 1 per μm at 0.96 eV, and at 1.13 eV all of them do, a spread of 0.17 eV. By axis, it is first reached at 1.08 eV along a, 1.13 eV along b and 0.96 eV along c.", "Up to 8 eV, the mean ε₂, smoothed, has a peak of 22 at 3.0 eV.", "Light of 589 nm lies above the direct gap, so the index there is the real part of a complex one, which we haven't tested and which can change fast with the wavelength. The mean index doesn't rise from 656 nm to 486, where it is 4.64 and 4.64, so it has no Abbe number.", "Sunlight (AM1.5G) offers 62.6 mA/cm² above the band gap of 0.59 eV, of which a film 500 nm thick on a mirror, with no reflection at its front, absorbs 48.7 by direct transitions. With only the radiative loss of a perfect absorber with that gap, a film's efficiency would be 14.2%.", "Spin–orbit coupling, which is left out, narrows the least direct gap by 0.11 eV, and may move the onsets by as much.", "The onsets share the error of HSE06's gap. In our tests on 27 semiconductors to which it gave under 1 eV, HSE06 missed the measured gap by 0.2 eV on average.", "The remaining notes are on the crystal's structure and ground state.", "Another structure of this formula, one from Alexandria in space group R-3m, lies 73 meV per atom below the crystal.", "In r²SCAN+rVV10, a gap as narrow as this crystal's is often half the real one, or less."]}, "run_times": {"this_property": ["HSE06 single point with band energies, 3 runs (16 atoms, 30 k-points): from 45 s (bands at 8 k-points) to 50 s (bands at 15 k-points) on 32 vCPUs (AMD EPYC), summing to 2.3 min.", "r²SCAN+rVV10 single point with independent-particle optics, 2 runs (16 atoms, 60 k-points): 70 s (1 k-point for the optics, 27 empty bands) and 25 min (93 empty bands) on 4 vCPUs (AMD EPYC).", "Together these used 3.0 vCPU-hours."]}}